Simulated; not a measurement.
{"conductor": "Ag (fcc)", "space_group": "Fm-3m (225)", "shape": "a free-standing (111) film", "atoms_in_the_bare_cut's_repeat": "Ag13", "nominal_thickness_nm_at_r²SCAN's_lattice": 3.08, "series": ["The (111) films of Ag (fcc)", "Conductors' bare films of about 3 nm in thickness"], "about": "The ballistic conductance counts the channels that are open along the current, with the atoms at rest. It's the most that this perfect periodic structure could pass, with ideal contacts, and isn't a resistivity: a real line conducts far less once it's longer than a mean free path, and roughness can scatter its surface's states most.", "method": "Plane-wave PAW DFT in VASP, in r²SCAN, PBEsol, RPBE and PBEsol+SOC, at 450 eV, with the datasets Ag, about 15 Å of vacuum and no dipole correction. The structure is r²SCAN's, and in PBEsol and RPBE it's scaled evenly to that method's own bulk volume, without being relaxed again. PBEsol+SOC adds spin–orbit coupling to PBEsol's converged potential, without further self-consistency. The self-consistent run, which gives the work function, has a Gaussian smearing of 0.06 eV, and k-points that span 115 Å or more. In its fixed potential we took the bands and their slopes at 1194 k-points in r²SCAN, on a mesh that is 3 times as fine near the Fermi level. Our own script then continued each level linearly across its cell of that mesh, found the chemical potential at 300 K, and averaged the number of open channels over the electrons' energies. The bulk's values are calculated likewise, along the same direction. The nominal thickness is that of a layer that holds the conductor's atoms at the bulk's mean volume for an atom. The excess energy is at 0 K, over as much of the bulk crystal as its atoms make. 1 fΩ m² is 10⁻¹⁵ Ω m², and one quantum is 77.5 µS.", "structure_found_by": "It's a flat cut through the crystal. It keeps r²SCAN's bulk lattice along its plane, in the shortest repeat. PBEsol relaxed all its atoms, both as cut and from a shaken start with no symmetry. The shaken one ended no lower, to within 6 meV, so r²SCAN then relaxed the other. Longer repeats and other packings weren't searched, so it needn't be the lowest form, and a real film might reconstruct or break up. r²SCAN's relaxation has 0.1 eV of smearing, and k-points that span 40 Å or more. With those it also tried a start with parallel moments and one with mixed signs. No moment of 0.1 μB stayed that lowers the cell by 3 meV, so the final runs start with no spin.", "tests": "Our sums gave free electrons' exact conductance within 1% in one, two and three dimensions, but they can miscount at a node or a small gap, usually upwards, unless the mesh there is very fine. Several metals' bulk conductances are within about 1% of those that a second code, our DFT code, gave by another method, and CoSi's and CuAl2's within 3%. A finer mesh moved most tested bulks' by at most about 1%. In seven films, of Cu, Ru, Mo, NiAl, MoP, CoSi and NbAs, a cutoff of 600 eV, 5 Å more vacuum, denser k-points or a finer mesh for the bands moved r²SCAN's conductance by at most 1.1%, its excess energy by 0.4% and its work function by 0.03 eV (0.7%). ", "lab_check": "The conductance hasn't been checked against measurements. The work functions missed our check, on 24 clean faces of ten elements, in films of 1.5 nm or more, against Derry, Kern and Worth's recommended values (as arXiv:1902.07811 quotes them). On average r²SCAN's were 0.28 eV (5.9%) off, PBEsol's 0.20 eV (4.2%) and RPBE's 0.41 eV (8.7%), mostly too low, where our mark was 5%. Their changes between faces were 38 to 43% off, against a mark of 35%, though about 89% had the right sign.", "results": {"r²SCAN": {"ballistic_conductance_along": {"[10-1]": {"in_quanta_of_2e2_over_h_per_nm_of_width": 35.7, "per_area_of_the_cross_section_per_fOhm_m2": 0.898, "the_bulk's_per_fOhm_m2": 0.907, "over_the_bulk's": 0.99, "quanta_with_the_chemical_potential_shifted_by_eV": {"-0.2": 35.0, "-0.1": 35.4, "+0.1": 36.2, "+0.2": 36.3}, "conductivity_over_the_bulk's_if_all_states_had_one_lifetime": 0.951}, "[1-21]": {"in_quanta_of_2e2_over_h_per_nm_of_width": 33.6, "per_area_of_the_cross_section_per_fOhm_m2": 0.845, "the_bulk's_per_fOhm_m2": 0.868, "over_the_bulk's": 0.973, "quanta_with_the_chemical_potential_shifted_by_eV": {"-0.2": 33.0, "-0.1": 33.3, "+0.1": 34.0, "+0.2": 34.1}, "conductivity_over_the_bulk's_if_all_states_had_one_lifetime": 0.951}}, "density_of_states_at_the_chemical_potential_per_eV_and_atom_of_the_conductor": 0.267, "the_bulk's_density_of_states": 0.258, "work_function_eV": 4.37, "excess_energy_eV_per_atom": 0.064, "excess_energy_per_nominal_surface_J_m2": 0.91}, "PBEsol": {"lengths_scaled_by": 0.9872, "ballistic_conductance_along": {"[10-1]": {"in_quanta_of_2e2_over_h_per_nm_of_width": 36.2, "per_area_of_the_cross_section_per_fOhm_m2": 0.922, "the_bulk's_per_fOhm_m2": 0.925, "over_the_bulk's": 0.997, "quanta_with_the_chemical_potential_shifted_by_eV": {"-0.2": 35.2, "-0.1": 35.7, "+0.1": 36.4, "+0.2": 36.4}, "conductivity_over_the_bulk's_if_all_states_had_one_lifetime": 0.943}, "[1-21]": {"in_quanta_of_2e2_over_h_per_nm_of_width": 33.8, "per_area_of_the_cross_section_per_fOhm_m2": 0.861, "the_bulk's_per_fOhm_m2": 0.886, "over_the_bulk's": 0.972, "quanta_with_the_chemical_potential_shifted_by_eV": {"-0.2": 32.9, "-0.1": 33.3, "+0.1": 34.0, "+0.2": 34.0}, "conductivity_over_the_bulk's_if_all_states_had_one_lifetime": 0.943}}, "density_of_states_at_the_chemical_potential_per_eV_and_atom_of_the_conductor": 0.276, "the_bulk's_density_of_states": 0.262, "work_function_eV": 4.56, "excess_energy_eV_per_atom": 0.068, "excess_energy_per_nominal_surface_J_m2": 1.0}, "RPBE": {"lengths_scaled_by": 1.0253, "ballistic_conductance_along": {"[10-1]": {"in_quanta_of_2e2_over_h_per_nm_of_width": 34.9, "per_area_of_the_cross_section_per_fOhm_m2": 0.857, "the_bulk's_per_fOhm_m2": 0.867, "over_the_bulk's": 0.989, "quanta_with_the_chemical_potential_shifted_by_eV": {"-0.2": 34.2, "-0.1": 34.6, "+0.1": 35.2, "+0.2": 35.6}, "conductivity_over_the_bulk's_if_all_states_had_one_lifetime": 0.959}, "[1-21]": {"in_quanta_of_2e2_over_h_per_nm_of_width": 33.0, "per_area_of_the_cross_section_per_fOhm_m2": 0.81, "the_bulk's_per_fOhm_m2": 0.829, "over_the_bulk's": 0.977, "quanta_with_the_chemical_potential_shifted_by_eV": {"-0.2": 32.5, "-0.1": 32.8, "+0.1": 33.3, "+0.2": 33.5}, "conductivity_over_the_bulk's_if_all_states_had_one_lifetime": 0.959}}, "density_of_states_at_the_chemical_potential_per_eV_and_atom_of_the_conductor": 0.288, "the_bulk's_density_of_states": 0.284, "work_function_eV": 4.16, "excess_energy_eV_per_atom": 0.04, "excess_energy_per_nominal_surface_J_m2": 0.55}, "PBEsol+SOC": {"lengths_scaled_by": 0.9872, "ballistic_conductance_along": {"[10-1]": {"in_quanta_of_2e2_over_h_per_nm_of_width": 36.2, "per_area_of_the_cross_section_per_fOhm_m2": 0.922, "the_bulk's_per_fOhm_m2": 0.925, "over_the_bulk's": 0.997, "quanta_with_the_chemical_potential_shifted_by_eV": {"-0.2": 35.2, "-0.1": 35.7, "+0.1": 36.4, "+0.2": 36.4}, "conductivity_over_the_bulk's_if_all_states_had_one_lifetime": 0.943}, "[1-21]": {"in_quanta_of_2e2_over_h_per_nm_of_width": 33.8, "per_area_of_the_cross_section_per_fOhm_m2": 0.86, "the_bulk's_per_fOhm_m2": 0.885, "over_the_bulk's": 0.972, "quanta_with_the_chemical_potential_shifted_by_eV": {"-0.2": 32.8, "-0.1": 33.3, "+0.1": 33.9, "+0.2": 33.9}, "conductivity_over_the_bulk's_if_all_states_had_one_lifetime": 0.943}}, "density_of_states_at_the_chemical_potential_per_eV_and_atom_of_the_conductor": 0.278, "the_bulk's_density_of_states": 0.263}}, "agreement_on_the_conductance_per_area": {"[10-1]": {"range_across_methods_as_percent_of_their_mean": 7, "it_is": "within 3% of the bulk's in at least one method"}, "[1-21]": {"range_across_methods_as_percent_of_their_mean": 6, "it_is": "within 3% of the bulk's in at least one method"}}, "inside_the_film": {"about": "In r²SCAN. The shares of the conductance along [10-1] weigh each state by its projections on the atoms' spheres, which favour d orbitals.", "layers": 13, "spacings_of_the_top_layers_in_the_bulk_and_here_A": [[2.37, 2.36], [2.37, 2.351], [2.37, 2.356]], "percent_of_the_conductance_by_layer_from_the_top": [["Ag", 7.7], ["Ag", 7.6], ["Ag", 7.7], ["Ag", 7.7], ["Ag", 7.7], ["Ag", 7.7], ["Ag", 7.7], ["Ag", 7.7], ["Ag", 7.7], ["Ag", 7.7], ["Ag", 7.7], ["Ag", 7.6], ["Ag", 7.7]]}, "structure_in_r²SCAN": {"repeat_A": [[2.9027, 0.0, 0.0], [1.4514, 2.5138, 0.0]], "currents'_directions": {"[10-1]": [1.0, 0.0, 0.0], "[1-21]": [0.0, -1.0, 0.0]}, "atoms_A": [["Ag", 0.0, 0.0, 7.558], ["Ag", 2.903, 1.676, 9.919], ["Ag", 1.451, 0.838, 12.27], ["Ag", 0.0, 0.0, 14.626], ["Ag", 2.903, 1.676, 16.988], ["Ag", 1.451, 0.838, 19.341], ["Ag", 0.0, 0.0, 21.7], ["Ag", 2.903, 1.676, 24.059], ["Ag", 1.451, 0.838, 26.412], ["Ag", 0.0, 0.0, 28.774], ["Ag", 2.903, 1.676, 31.13], ["Ag", 1.451, 0.838, 33.481], ["Ag", 0.0, 0.0, 35.842]]}, "run_times": ["r²SCAN relaxation of a bulk crystal, in VASP (1 atoms): 16 s on 16 vCPUs (Intel Xeon).", "r²SCAN bands of a bulk crystal, in VASP (1 atoms): 154 s on 16 vCPUs (AMD EPYC).", "PBEsol relaxation of a bulk crystal, in VASP, 2 runs (1 atoms): 5 to 8 s each on 16 vCPUs (Intel Xeon).", "PBEsol bands of a bulk crystal, in VASP (1 atoms): 69 s on 16 vCPUs (AMD EPYC).", "RPBE relaxation of a bulk crystal, in VASP, 2 runs (1 atoms): 6 to 12 s each on 16 vCPUs (Intel Xeon).", "RPBE bands of a bulk crystal, in VASP (1 atoms): 113 s on 16 vCPUs (Intel Xeon).", "PBEsol bands with spin–orbit coupling of a bulk crystal, in VASP (1 atoms): 325 s on 16 vCPUs (Intel Xeon).", "PBEsol relaxation of a film, in VASP, 2 runs (13 atoms): 582 to 2,568 s each on 16 vCPUs (AMD EPYC).", "r²SCAN relaxation of a film, in VASP (13 atoms): 902 s on 16 vCPUs (AMD EPYC).", "r²SCAN single point of a film, in VASP, 2 runs (13 atoms): 500 to 677 s each on 16 vCPUs (AMD EPYC).", "r²SCAN bands of a film, in VASP (13 atoms): 6,704 s on 16 vCPUs (Intel Xeon).", "r²SCAN single point of a bulk crystal, in VASP (1 atoms): 416 s on 16 vCPUs (AMD EPYC).", "PBEsol bands of a film, in VASP (13 atoms): 3,399 s on 16 vCPUs (Intel Xeon).", "PBEsol single point of a bulk crystal, in VASP (1 atoms): 81 s on 16 vCPUs (AMD EPYC).", "RPBE bands of a film, in VASP (13 atoms): 8,193 s on 16 vCPUs (AMD EPYC).", "RPBE single point of a bulk crystal, in VASP (1 atoms): 166 s on 16 vCPUs (Intel Xeon).", "PBEsol bands with spin–orbit coupling of a film, in VASP (13 atoms): 19,466 s on 16 vCPUs (AMD EPYC)."]}